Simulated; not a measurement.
{"property": "capture of carriers at a defect's level", "host": "α-quartz SiO₂", "formula": "SiO2", "space_group": "P3_221", "defect": "Ga on a site of Si next to N on a site of O", "symbol": "Ga_Si–N_O", "level": "(-1/-2)", "series": ["Capture at the levels of Ga_Si–N_O in α-quartz SiO₂", "Capture at the (-1/-2) level of Ga_Si in α-quartz SiO₂, alone and with a neighbouring defect", "Capture at the (-1/-2) level of N_O in α-quartz SiO₂, alone and with a neighbouring defect"], "method": "Every value is calculated by DFT, and not measured, in our plane-wave PAW DFT code. Each is under its method's name: the screened hybrid HSE06; DD-r²SCAN, which is r²SCAN with a share of 1/ε∞ = 0.417 of unscreened exact exchange; the middle-range hybrid HISS; or plain r²SCAN, whose gap is too narrow. The cell has 144 sites, on r²SCAN's lattice, with one mean-value k-point and smooth cutoffs centred on 510 eV (HSE06 and HISS) and 540 eV (DD-r²SCAN and r²SCAN). Each charge's start came from a search of many sites, shapes and spins in r²SCAN and HSE06, on an earlier build. HSE06 relaxed those starts. To find two states that a downhill path joins, one charge's structure is then given the other charge and relaxed. Each method relaxed both states at those spins, and followed each along the line through the minima, with closed shells kept unpolarised. Lower electronic states were searched for at both minima's structures, and not at the other points. The points take a looser SCF tolerance than the default, which moved a test's energy by under 0.2 meV. Where the carrier leaves its orbital on the defect, the difference of the two curves is extended as a straight line. Levels have Kumagai and Oba's correction (Phys. Rev. B 89, 195205), and count from that method's own band edges. The ions beyond the cell are added, as a second vibration that a point charge displaces, to the relaxation energies, Huang–Rhys factors, light, barriers and cross-sections. Cross-sections follow Alkauskas, Yan and Van de Walle (Phys. Rev. B 90, 075202), on each method's anharmonic curves. All take HSE06's electron–phonon coupling with the bands within 26 meV of the edge, uncorrected for the cell's charge, and a point charge's Sommerfeld factor at HSE06's harmonic mean mass. That analysis is by our own code. There is no spin–orbit coupling, dispersion term, vibrational entropy or narrowing of the gap by vibrations.", "lab_check": {"result": "This kind missed most of the marks that were set before it was compared with measurements. Only its levels passed. The figures are HSE06's, mostly for Si, Ge and GaN, and no gate oxide or silicon nitride was checked.", "levels": "Passed in HSE06 and DD-r²SCAN, and missed in the other two. 55 of 57 were found, and missed by 0.13 eV on average (10% of the gap), and by up to 0.67. DD-r²SCAN's missed by 0.13, HISS's by 0.18 and r²SCAN's by 0.28. Differences within a host missed by 0.14 eV, which is 90% of their mean size, though those over 0.2 eV had the right sign in 93% of pairs. The only three in oxides (Ga₂O₃ and ZnO) were all about 0.4 eV too shallow (34 to 71% of their depth). HSE06's gaps of GaN and AlN are 8% too narrow, and the other hybrids' 5 to 16% too wide. Oxides' gaps may be further off.", "relaxation_energies": "Missed. 20 were too large by 0.17 eV on average (53% of the measured mean), as an offset and not a factor, and the other hybrids' were larger still. In GaN about 0.07 eV of that comes from how the measured ones are defined. Changes within a host were good to 28%, and those over 0.1 eV had the right sign in 96% of pairs. Ten phonon energies were 37% too low, largely as they leave out the ions beyond the cell.", "light": "Missed. All 16 energies were too low, by 0.45 eV on average (17%; DD-r²SCAN's missed by 12% and HISS's by 11%) and by up to 1.3 in ZnO, though changes over 0.2 eV within a host all had the right sign. Ten widths in GaN were within 11% on average, but their order was unreliable.", "cross_sections": "Missed badly. 30 of 44 got a value. The 16 that release under three times their relaxation energy were off by a median factor of 10, and by up to 10⁵. The other 14 were off by a median factor of about 6,000, and by up to 10¹⁰ or more, nearly all too low, as were all 7 at attractive centres.", "barriers": "Missed. The cross-sections' own had a value for only 11, which missed by 0.02 eV on average, or as much as their size. Of the 16 classical barriers on the curves, 8 were under 0.1 eV, and the rest were 0.12 to 2.3 eV. So a high barrier or a small cross-section here doesn't show that the real capture is slow."}, "known_error": "A random sample, of 69 levels of 25 defects, was repeated in HSE06 in a cell about twice as large, at one k-point. In gaps over 2 eV the levels moved by 0.3% of the gap on average, the relaxation energies by 1.5% of their mean and the barriers by 5% of theirs. In narrower gaps those were 1.3%, 7% and 27%, the last mostly in a few cases. Cross-sections typically moved under twofold, but at worst by over 10⁵ (in Ge). By the later, fuller set of those repeats, about one in nine distances between the minima, and one in seven Huang–Rhys factors, moved by 10% or more. Searching 26 crossings in all coordinates changed their barriers by about 20% of their mean, and lowered 5 by over 0.1 eV. In a small cell, VASP's HSE06 repeated 172 sums of the two relaxation energies to 0.3% of their mean in the wider gaps, and to 0.5% in the narrower. In one more it ended in another electronic state, and was 55% higher. A barrier that rests on an extended curve is rough. Searching 61 defects again, with three times the random moves, found a lower state at 7 of their 183 stable charges (4%).", "definitions": "Q is the mass-weighted distance along the straight line from the higher charge's minimum (x = 0) to the lower's (x = 1). A charge's relaxation energy is its energy at the other's structure above its own minimum. Its phonon energy is from the cell's curvature along Q about that minimum, and its Huang–Rhys factor counts the phonons in its relaxation. A barrier on the curves is the least classical energy at which the two states meet, with the carrier at its band's edge. Tunnelling or a crossing off the line can make a real activation energy far lower, and a repulsive centre's field adds to it. Marcus's is (released − λ)²/4λ, for the mean relaxation energy λ, where the two are within twofold. A capture is inverted if it releases more than the final charge's relaxation energy. Light's energies are vertical ones, between the level and that band's edge. They're given where they lie in the gap and both charges keep the carrier on the defect, and don't show that it glows. A width is at half height, for a Gaussian. It takes one vibration along the line for all those in the cell, and so is narrower than they would give wherever soft and stiff ones both take part. A cross-section is for direct capture by many phonons alone, into one final structure, and is the coefficient over √(3kT/m), with the density-of-states mass. It leaves out capture through excited or hydrogen-like states, other vibrations, Auger capture and light, so a real one can be far larger. The carrier is taken to be in its band, though many oxides trap holes by themselves. A host's atom between the sites, with an empty site beside it, has sometimes just swung aside by about 1 Å, with its bonds whole. A small v is a vacancy.", "notes_with_values_in_HSE06_unless_they_name_another_method": ["Some of these results are doubtful; see the notes after them."], "band_gap_eV": {"HSE06": 7.82, "DD-r²SCAN": 10.58, "HISS": 8.97, "r²SCAN": 6.61}, "level_above_valence_band_eV": {"HSE06": 5.42, "DD-r²SCAN": 7.41, "HISS": 6.29, "r²SCAN": 4.53}, "distance_between_the_minima_u½Å": {"HSE06": 2.67, "DD-r²SCAN": 2.57, "HISS": 2.6, "r²SCAN": 2.52}, "longest_move_of_an_atom_Å": {"HSE06": 0.25, "DD-r²SCAN": 0.23, "HISS": 0.23, "r²SCAN": 0.23}, "part_of_each_relaxation_energy_from_ions_beyond_the_cell_eV": 0.33, "states": [{"charge": -1, "net_spin_μB": 1, "structure_in_HSE06": "One N lies 0.38 Å from a 2-fold site of O, with 1 Si at 1.68 Å and 1 Ga at 1.86 Å. One Ga lies on a 4-fold site of Si, with 3 O at 1.81 to 1.82 Å and 1 N at 1.86 Å. Those two atoms are 1.86 Å apart.", "relaxation_energy_eV": {"HSE06": 1.26, "DD-r²SCAN": 1.31, "HISS": 1.3, "r²SCAN": 1.21}, "phonon_energy_meV": {"HSE06": 33, "DD-r²SCAN": 35, "HISS": 34, "r²SCAN": 34}, "Huang_Rhys_factor": {"HSE06": 31.0, "DD-r²SCAN": 31.0, "HISS": 31.0, "r²SCAN": 29.0}}, {"charge": -2, "net_spin_μB": 0, "structure_in_HSE06": "One N lies 0.56 Å from a 2-fold site of O, with 1 Si at 1.61 Å and 1 Ga at 1.78 Å. One Ga lies on a 4-fold site of Si, with 1 N at 1.78 Å and 3 O at 1.84 to 1.87 Å. Those two atoms are 1.78 Å apart.", "relaxation_energy_eV": {"HSE06": 1.27, "DD-r²SCAN": 1.31, "HISS": 1.31, "r²SCAN": 1.23}, "phonon_energy_meV": {"HSE06": 34, "DD-r²SCAN": 36, "HISS": 36, "r²SCAN": 35}, "Huang_Rhys_factor": {"HSE06": 30.0, "DD-r²SCAN": 30.0, "HISS": 30.0, "r²SCAN": 28.0}}], "electron_capture": {"reaction": "Ga_Si–N_O(-1) + e⁻ → Ga_Si–N_O(-2)", "centre": "repulsive", "energy_released_eV": {"HSE06": 2.4, "DD-r²SCAN": 3.17, "HISS": 2.68, "r²SCAN": 2.08}, "Marcus's_barrier_eV": {"HSE06": 0.26, "DD-r²SCAN": 0.66, "HISS": 0.36, "r²SCAN": 0.15}, "emitted_light_eV": {"HSE06": 1.14, "DD-r²SCAN": 1.86, "HISS": 1.38, "r²SCAN": 0.86}, "its_width_at_0_K_eV": {"HSE06": 0.63, "DD-r²SCAN": 0.64, "HISS": 0.64, "r²SCAN": 0.63}, "absorbed_light_that_frees_the_carrier_eV": {"HSE06": 3.66, "DD-r²SCAN": 4.48, "HISS": 3.99, "r²SCAN": 3.29}, "doubts_on_the_cross_section": "With the coupling at Ga_Si–N_O(-1) instead, HSE06 gives 4.7e-24 cm². A point charge overstates the repulsion of so heavy or weakly screened a carrier.", "direct_multiphonon_cross_section_at_300_K_cm²": {"HSE06": 2.3e-22, "DD-r²SCAN": "under 1e-24", "HISS": 2.8e-23, "r²SCAN": 1.8e-21}, "in_HSE06": {"coupling_eV_per_u½Å": 0.012, "coupling_taken_at": "Ga_Si–N_O(-2)", "Sommerfeld_factor_at_300_K": 3.5e-05, "coefficient_at_300_K_cm³_per_s": 3.8e-15, "cross_section_cm²": {"150 K": 4.3e-24, "450 K": 2.2e-21}, "its_activation_energy_near_300_K_eV": 0.15}}, "hole_capture": {"reaction": "Ga_Si–N_O(-2) + h⁺ → Ga_Si–N_O(-1)", "centre": "attractive", "energy_released_eV": {"HSE06": 5.42, "DD-r²SCAN": 7.41, "HISS": 6.29, "r²SCAN": 4.53}, "barrier_rests_on_an_extended_curve_in": "HSE06 and r²SCAN", "barrier_on_the_curves_eV": {"HSE06": "over 2.5", "DD-r²SCAN": "over 2.5", "HISS": "over 2.5", "r²SCAN": "over 2.5"}, "Marcus's_barrier_eV": {"HSE06": "over 2.5", "DD-r²SCAN": "over 2.5", "HISS": "over 2.5", "r²SCAN": 2.25}, "emitted_light_eV": {"HSE06": 4.16, "DD-r²SCAN": 6.1, "HISS": 4.99, "r²SCAN": 3.32}, "its_width_at_0_K_eV": {"HSE06": 0.63, "DD-r²SCAN": 0.65, "HISS": 0.64, "r²SCAN": 0.62}, "absorbed_light_that_frees_the_carrier_eV": {"HSE06": 6.69, "DD-r²SCAN": 8.72, "HISS": 7.6, "r²SCAN": 5.75}, "doubts_on_the_cross_section": "In HSE06 the capture releases over three times its relaxation energy, where one vibration gives far too little, and other routes usually take over. The coupling along the line is very weak, as it is where symmetry forbids it, so other vibrations, or a band just past the edge, may carry the capture. An attractive centre often captures much faster through its hydrogen-like states.", "direct_multiphonon_cross_section_at_300_K_cm²": {"HSE06": "under 1e-24", "DD-r²SCAN": "under 1e-24", "HISS": "under 1e-24", "r²SCAN": "under 1e-24"}, "in_HSE06": {"coupling_eV_per_u½Å": 0.0029, "coupling_taken_at": "Ga_Si–N_O(-1)", "Sommerfeld_factor_at_300_K": 130.0}}, "agreement_between_methods": {"the_level_lies": {"in the gap's upper half": "HSE06, DD-r²SCAN, HISS and r²SCAN"}, "the_lower_barrier_on_the_curves_is": {"the electron's": "HSE06, DD-r²SCAN, HISS and r²SCAN"}, "the_electron's_capture_is": {"inverted": "HSE06, DD-r²SCAN, HISS and r²SCAN"}, "the_hole's_capture_is": {"inverted": "HSE06, DD-r²SCAN, HISS and r²SCAN"}, "range_of_λ_among_the_hybrids_as_percent_of_its_mean": 4}, "atoms_in_HSE06": {"orbital_that_takes_the_carrier": "By Löwdin's projections at x = 0.5 and one k-point, which can make like atoms differ, it has 80% on N1 (mostly p) and 6% on Si1 (mostly p), and 0% on the half of the atoms that is furthest from the defect.", "bonds_and_near_distances_that_change_most_Å_from_-1_to_-2": ["Si1–N1 1.685 → 1.606", "N1–Ga1 1.858 → 1.784", "O2–Ga1 1.814 → 1.867", "Si1–O5 1.624 → 1.670", "Si1–O4 1.628 → 1.672", "O3–Ga1 1.815 → 1.859"], "columns": "atom | place at x = 0, in Å from the defect's middle | move to x = 1, in Å | moments at x = 0 and 1, in μB | Bader charges likewise", "nearest_atoms": ["N1 | -0.28 0.84 -0.29 | -0.15 0.11 0.17 | 0.79 0.00 | -1.42 -2.04", "Ga1 | 0.28 -0.84 0.29 | -0.06 0.17 -0.02 | 0.04 0.00 | 1.99 1.94", "Si1 | -1.33 1.19 -1.55 | 0.06 0.02 0.10 | 0.08 0.00 | 3.29 3.25", "O1 | 1.98 -0.67 0.85 | -0.01 0.01 -0.02 | 0.00 0.00 | -1.55 -1.57", "O2 | -0.75 -1.47 1.65 | 0.05 -0.05 0.01 | 0.01 0.00 | -1.54 -1.56", "O3 | 0.22 -2.07 -1.04 | -0.01 0.06 0.03 | 0.00 0.00 | -1.55 -1.56", "O4 | -2.33 2.33 -0.97 | 0.01 0.14 -0.16 | 0.02 0.00 | -1.67 -1.68", "O5 | -0.44 1.74 -2.79 | -0.01 -0.02 -0.02 | 0.03 0.00 | -1.67 -1.69"]}, "curves_in_HSE06": {"columns": "x | Q in u½Å | the cell's energy in eV above its own minimum, of Ga_Si–N_O(-1) | of Ga_Si–N_O(-2). Brackets mark a point that the curve leaves out, as one charge's electrons are changing their state there or before it, and a dash one that wasn't obtained.", "points": ["-1.71 | -4.56 | 2.597 | 6.179", "-1.25 | -3.33 | 1.397 | 4.385", "-0.81 | -2.17 | 0.597 | 2.929", "-0.39 | -1.04 | 0.138 | 1.765", "0.00 | 0.00 | 0.000 | 0.936", "0.25 | 0.67 | 0.057 | 0.534", "0.50 | 1.33 | 0.230 | 0.240", "0.75 | 2.00 | 0.521 | 0.061", "1.00 | 2.67 | 0.928 | 0.000", "1.38 | 3.68 | 1.773 | 0.144", "1.77 | 4.74 | 2.929 | 0.603", "2.18 | 5.81 | 4.382 | 1.400", "2.60 | 6.94 | (6.159) | 2.598"]}, "host_crystal": {"primitive_cell_Å": ["4.9192 0.0000 0.0000", "-2.4596 4.2602 0.0000", "0.0000 0.0000 5.4160"], "supercell_matrix": [[-2, 1, 0], [-2, -3, 0], [2, 1, 2]], "nearest_image_Å": 13, "means_over_directions_in_r²SCAN": {"optical_permittivity": 2.4, "static_permittivity": 4.5, "mean_longitudinal_optical_phonon_meV": 124}, "masses_of_one_band_and_valley_in_HSE06": {"electron": {"density_of_states": 0.49, "harmonic_mean": 0.49}, "hole": {"density_of_states": 4.2, "harmonic_mean": 3.0}}}, "notes_on_the_results": {"notes_with_values_in_HSE06_unless_they_name_another_method": ["In the search for starts this pair at -2 lay above its separated parts at every Fermi level, so there it isn't bound, and would last only while they can't move.", "A level that involves a strongly relaxed state can depend on the cell. "]}, "run_times": ["HSE06 relaxation and search for lower electronic states in our DFT code, 3 runs (144 atoms): 19 to 31 s each on one H100.", "HSE06 in our DFT code: both charges' relaxations, the points of both curves, and the searches for lower electronic states (144 atoms): 167 s on one H100.", "HSE06 relaxation of the perfect supercell, and band edges in the primitive cell, in our DFT code (144 atoms): 15 s on one H200.", "HSE06 electron–phonon couplings with the band edges in our DFT code (144 atoms): 119 s on one H100.", "DD-r²SCAN in our DFT code: both charges' relaxations, the points of both curves, and the searches for lower electronic states (144 atoms): 237 s on one H100.", "DD-r²SCAN relaxation of the perfect supercell, and band edges in the primitive cell, in our DFT code (144 atoms): 14 s on one H200.", "HISS in our DFT code: both charges' relaxations, the points of both curves, and the searches for lower electronic states (144 atoms): 199 s on one H100.", "HISS relaxation of the perfect supercell, and band edges in the primitive cell, in our DFT code (144 atoms): 24 s on one H200.", "r²SCAN in our DFT code: both charges' relaxations, the points of both curves, and the searches for lower electronic states (144 atoms): 591 s on 32 vCPUs (AMD EPYC 9755).", "r²SCAN relaxation of the perfect supercell, and band edges in the primitive cell, in our DFT code (144 atoms): 10 s on 32 vCPUs (AMD EPYC)."]}